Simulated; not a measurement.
{"material": "MgAu on GaN(0001)", "family": "contacts to nitride semiconductors", "design": {"semiconductor": "GaN", "face": "(0001)", "contact": "MgAu"}, "name": "MgAu on GaN(0001)", "semiconductor": "GaN", "semiconductor_face": "(0001)", "contact": "MgAu", "contact_structure": "relaxed from COD 1510230", "contact_space_group": "Pm-3m", "spin": "none, so any magnetic order is left out", "terminating_element": null, "segregated_element": null, "method": "Periodic cells of alternating semiconductor and contact, each with two interfaces and its own orientation of the contact, which takes the strain. The learned potential PET-MAD chose each cell's endings and arrangement. Our DFT code then relaxed all but the semiconductor's middle in r²SCAN (PAW, 480 eV). A barrier joins r²SCAN's Fermi level to the bulk's HSE06 band edges through the electrostatic potential in that middle, with spin–orbit coupling in the valence edge. It is the named face's, and the interface energy is the mean of that face's and the opposite one's. The interface energy is against the bulk semiconductor and the strained contact, whose strain energy is the learned potential's, at the chemical potentials given, which are in the middle of any range that is left free, and against the pure element for any added atoms. That with no reservoir has each cell at the potentials that favour it least, of those that the two crystals allow. A relaxation has settled once its forces are under 0.12 eV/Å and the next step promises under 0.03 eV, or once they are under 0.35 eV/Å and two steps have gained under 0.03 eV.", "check_against_measurements": {"summary": "This method failed its comparison with measurements on such contacts. Against published electron barriers of 13 contacts on GaN and AlN, it was 1.16 eV off (root mean square), though studies of n-type and p-type layers differ by more than that among themselves. Within one study, the difference between two contacts was 1.00 eV off, which is worse than the 0.42 eV of predicting none. AlGaN₂, BN, most compounds and interface energies are unchecked. That comparison came before the search was made to favour stoichiometric faces, and a rerun of most of its cases was still worse than predicting none. The calculated gaps of GaN and AlN are 3.15 and 5.61 eV, against a measured 3.43 (Liu et al., MRS Proceedings) and 6.02 (Physical Review B 82, 075208, 2010). So these values are this method's, and aren't known to be a real contact's.", "properties": {}}, "notes": ["on this polar face the barrier is rough, as the potential's slope in the semiconductor's middle is followed in a straight line to the face", "every interface is clean and at 0 K; the search lets the outer 3 to 4 Å of each crystal mix, which for a reactive metal can take up most or all of the contact, as that may be only 11 Å thick", "the search is short and can miss the lowest arrangement, and the barriers have no image lowering or band bending", "the k-mesh is shifted to leave out the zone's centre, so states at a band's very edge aren't sampled; a negative barrier means that the Fermi level lies in the band, and its size is rough", "VASP supplied the band edges' small steps from the k-mesh to the true extrema, and the spin–orbit shift", "in choosing the cells, any more or less N than a stoichiometric face has was priced at whichever end of the semiconductor's range of chemical potentials favours it least", "the search could add or remove outer atoms, so the element that meets the contact needn't be the one that usually ends this face"], "caution": "Some of these results are doubtful; see the notes after them.", "electron_barrier_eV": 1.37, "hole_barrier_eV": 1.78, "hse06_band_gap_eV": 3.15, "interface_energy_J_per_m2": 1.25, "interface_energy_with_no_reservoir_J_per_m2": 1.57, "values_are": "means over the cells", "cells_without_a_result": 0, "barrier_standard_error_eV": 0.23, "barrier_standard_error_is": "from these cells' scatter", "chemical_potentials_against_the_elements_eV": {"Ga": -0.65, "N": -0.65, "Mg": -0.61, "Au": -0.61}, "cells": [{"contact_face": "(110)", "contact_strains_percent": [6.6, -4.5], "area_angstrom2": 61.6, "formula": "Au22Ga62Mg26N63", "electron_barrier_eV": 1.6, "hole_barrier_eV": 1.55, "interface_energy_J_per_m2": 1.23, "rough_electron_barrier_at_the_opposite_face_eV": 1.07, "k_mesh": [6, 2, 1], "largest_force_eV_per_angstrom": 0.088, "relaxation_settled": true, "thickest_mixed_layer_angstrom": 2.6, "contact_atoms": 48, "contact_atoms_over_3.6_angstrom_from_the_semiconductors": 27, "structure_from_the_learned_potential": {"lattice_angstrom": [[0.0, 5.523, 0.0], [-11.159, -2.761, 0.0], [2.752, -0.02, 37.407]], "species": ["Mg", "Mg", "Mg", "Au", "Mg", "Au", "Au", "Au", "Au", "Au", "Mg", "Mg", "Mg", "Mg", "Mg", "N", "N", "N", "N", "N", "N", "N", "Ga", "Ga", "Ga", "Ga", "Ga", "Ga", "Ga", "N", "N", "N", "N", "N", "N", "N", "Ga", "Ga", "Ga", "Ga", "Ga", "Ga", "Ga", "N", "N", "N", "N", "N", "N", "N", "Ga", "Ga", "Ga", "Ga", "Ga", "Ga", "Ga", "N", "N", "N", "N", "N", "N", "N", "Ga", "Ga", "Ga", "Ga", "Ga", "Ga", "Ga", "N", "N", "N", "N", "N", "N", "N", "Ga", "Ga", "Ga", "Ga", "Ga", "Ga", "Ga", "N", "N", "N", "N", "N", "N", "N", "Ga", "Ga", "Ga", "Ga", "Ga", "Ga", "Ga", "N", "N", "N", "N", "N", "N", "N", "Ga", "Ga", "Ga", "Ga", "Ga", "Ga", "Ga", "Ga", "N", "N", "N", "N", "Ga", "Ga", "N", "N", "N", "Ga", "Ga", "Ga", "Ga", "N", "N", "Ga", "N", "Ga", "N", "Mg", "Ga", "Mg", "Ga", "N", "N", "Ga", "N", "Mg", "Mg", "Mg", "Au", "Au", "Au", "Au", "Ga", "Au", "Au", "Au", "Mg", "Au", "Mg", "Mg", "Mg", "Au", "Au", "Au", "Au", "Mg", "Mg", "Mg", "Mg", "Au", "Au", "Au", "Au", "Mg", "Mg", "Mg", "Mg"], "cartesian_positions_angstrom": [[-3.699, 1.343, -15.128], [-0.977, 3.535, -15.12], [-9.399, 2.426, -15.031], [-3.828, 4.12, -15.081], [-6.937, -0.912, -15.014], [-6.716, 1.935, -14.947], [-9.552, -0.24, -14.36], [-0.553, 0.608, -14.131], [-5.352, 0.211, -13.24], [-2.364, 2.518, -13.124], [-5.127, 2.969, -12.74], [-2.741, -0.214, -12.652], [-7.858, 0.906, -12.238], [-0.004, 3.686, -12.145], [-9.635, -1.854, -12.112], [-8.052, 2.693, -10.852], [-9.574, -0.051, -10.837], [-11.077, 2.69, -10.752], [-6.453, 0.052, -10.745], [-4.808, 2.821, -10.717], [-1.51, 2.829, -10.716], [-3.145, 0.035, -10.67], [-3.181, 1.903, -10.139], [-4.793, -0.848, -10.121], [-7.927, -0.99, -10.055], [-6.352, 1.878, -10.054], [-0.043, 1.772, -10.009], [-1.597, 4.639, -9.983], [-9.539, 1.772, -9.949], [-3.181, 1.871, -8.147], [-4.789, -0.891, -8.14], [-7.974, -0.946, -8.121], [-6.381, 1.856, -8.113], [-11.155, -0.942, -8.089], [-1.583, 4.614, -8.063], [-9.553, 1.808, -8.051], [-4.77, 2.791, -7.493], [-3.203, 0.034, -7.483], [-6.37, 0.007, -7.477], [-1.605, 2.761, -7.455], [-9.558, -0.036, -7.434], [-7.954, 2.751, -7.43], [-11.155, 2.747, -7.418], [-9.562, -0.009, -5.5], [-6.38, 0.002, -5.524], [-7.968, 2.76, -5.498], [-3.191, 0.008, -5.524], [-4.781, 2.768, -5.53], [0.005, -0.003, -5.489], [-1.592, 2.759, -5.509], [-0.002, 1.841, -4.857], [-7.963, -0.92, -4.859], [-9.56, 1.836, -4.857], [-4.781, -0.917, -4.874], [-6.365, 1.841, -4.869], [-1.603, 4.603, -4.867], [-3.192, 1.844, -4.869], [0.0, 1.841, -2.917], [-7.971, -0.92, -2.917], [-9.565, 1.841, -2.917], [-4.783, -0.92, -2.917], [-6.377, 1.841, -2.917], [-1.594, 4.602, -2.917], [-3.188, 1.841, -2.917], [-9.565, 0.0, -2.277], [-6.377, 0.0, -2.277], [-7.971, 2.761, -2.277], [-3.188, 0.0, -2.277], [-4.783, 2.761, -2.277], [0.0, 0.0, -2.277], [-1.594, 2.761, -2.277], [-9.565, 0.0, -0.32], [-6.377, 0.0, -0.32], [-7.971, 2.761, -0.32], [-3.188, 0.0, -0.32], [-4.783, 2.761, -0.32], [0.0, 0.0, -0.32], [-1.594, 2.761, -0.32], [0.0, 1.841, 0.32], [-7.971, -0.92, 0.32], [-9.565, 1.841, 0.32], [-4.783, -0.92, 0.32], [-6.377, 1.841, 0.32], [-1.594, 4.602, 0.32], [-3.188, 1.841, 0.32], [0.0, 1.841, 2.277], [-7.971, -0.92, 2.277], [-9.565, 1.841, 2.277], [-4.783, -0.92, 2.277], [-6.377, 1.841, 2.277], [-1.594, 4.602, 2.277], [-3.188, 1.841, 2.277], [-9.565, 0.0, 2.917], [-6.377, 0.0, 2.917], [-7.971, 2.761, 2.917], [-3.188, 0.0, 2.917], [-4.783, 2.761, 2.917], [0.0, 0.0, 2.917], [-1.594, 2.761, 2.917], [-9.574, 0.001, 4.874], [-6.38, -0.002, 4.874], [-7.978, 2.762, 4.874], [-3.188, -0.004, 4.869], [-4.782, 2.761, 4.872], [-0.002, 0.006, 4.881], [-1.587, 2.758, 4.878], [0.004, 1.842, 5.534], [-7.983, -0.917, 5.5], [-9.572, 1.838, 5.51], [-4.78, -0.92, 5.498], [-6.381, 1.844, 5.492], [-1.593, 4.6, 5.503], [-3.184, 1.837, 5.492], [-3.174, -0.001, 8.08], [-7.986, -0.909, 7.458], [-1.596, 4.597, 7.461], [-3.188, 1.826, 7.446], [-6.387, 1.848, 7.448], [-1.615, 2.761, 8.109], [-9.555, 0.016, 8.148], [-9.575, 1.836, 7.469], [-4.777, -0.921, 7.463], [0.006, 1.845, 7.515], [-7.983, 2.77, 8.083], [-4.782, 2.742, 8.063], [-6.387, 0.009, 8.052], [-0.008, 5.509, 8.123], [-8.03, 2.808, 10.015], [-4.746, 2.753, 10.009], [-4.801, -0.959, 10.446], [-6.353, -0.037, 10.006], [-9.569, 1.92, 10.678], [-0.042, 5.45, 10.073], [-11.167, -0.903, 10.638], [-7.901, -0.938, 10.608], [-6.396, 1.856, 10.73], [-3.216, 1.856, 10.696], [-9.465, 0.064, 10.185], [-3.186, 0.0, 10.114], [-1.592, 4.545, 10.711], [-1.683, 2.765, 10.046], [-9.524, 0.217, 13.155], [-3.872, -0.757, 13.447], [-1.296, 0.921, 13.45], [-6.44, 3.432, 13.151], [-6.519, 0.623, 13.252], [-3.847, 1.996, 13.253], [-1.157, 3.703, 13.202], [-9.07, -2.619, 13.153], [-10.786, -0.764, 15.378], [-2.6, 0.103, 15.82], [-5.107, -1.79, 15.777], [-2.439, 2.871, 15.618], [-8.285, 1.544, 15.436], [-7.896, -1.205, 15.439], [-5.3, 1.001, 15.635], [-11.018, -3.508, 15.544], [-3.869, 1.875, 17.953], [-1.152, 4.032, 17.966], [-6.732, -0.186, 17.805], [-9.44, -2.265, 17.667], [-3.929, -0.883, 18.028], [-1.035, 1.276, 17.853], [-6.711, 2.573, 17.811], [-9.498, 0.475, 17.739], [-2.521, 0.194, 20.193], [-10.812, -0.359, 20.067], [-5.374, -2.043, 20.13], [-8.095, 1.511, 19.983], [-2.532, 2.943, 20.205], [-10.797, -3.119, 20.06], [-5.379, 0.733, 20.164], [-8.112, -1.253, 20.23]]}, "structure_relaxed_in_r2scan": {"lattice_angstrom": [[0.0, 5.523, 0.0], [-11.159, -2.761, 0.0], [2.763, -0.071, 37.389]], "species": ["Mg", "Mg", "Mg", "Au", "Mg", "Au", "Au", "Au", "Au", "Au", "Mg", "Mg", "Mg", "Mg", "Mg", "N", "N", "N", "N", "N", "N", "N", "Ga", "Ga", "Ga", "Ga", "Ga", "Ga", "Ga", "N", "N", "N", "N", "N", "N", "N", "Ga", "Ga", "Ga", "Ga", "Ga", "Ga", "Ga", "N", "N", "N", "N", "N", "N", "N", "Ga", "Ga", "Ga", "Ga", "Ga", "Ga", "Ga", "N", "N", "N", "N", "N", "N", "N", "Ga", "Ga", "Ga", "Ga", "Ga", "Ga", "Ga", "N", "N", "N", "N", "N", "N", "N", "Ga", "Ga", "Ga", "Ga", "Ga", "Ga", "Ga", "N", "N", "N", "N", "N", "N", "N", "Ga", "Ga", "Ga", "Ga", "Ga", "Ga", "Ga", "N", "N", "N", "N", "N", "N", "N", "Ga", "Ga", "Ga", "Ga", "Ga", "Ga", "Ga", "Ga", "N", "N", "N", "N", "Ga", "Ga", "N", "N", "N", "Ga", "Ga", "Ga", "Ga", "N", "N", "Ga", "N", "Ga", "N", "Mg", "Ga", "Mg", "Ga", "N", "N", "Ga", "N", "Mg", "Mg", "Mg", "Au", "Au", "Au", "Au", "Ga", "Au", "Au", "Au", "Mg", "Au", "Mg", "Mg", "Mg", "Au", "Au", "Au", "Au", "Mg", "Mg", "Mg", "Mg", "Au", "Au", "Au", "Au", "Mg", "Mg", "Mg", "Mg"], "cartesian_positions_angstrom": [[-3.663, 1.363, -15.158], [-0.995, 3.583, -15.133], [-9.37, 2.47, -15.028], [-3.843, 4.133, -15.122], [-6.952, -0.885, -15.044], [-6.674, 1.961, -15.003], [-9.547, -0.204, -14.358], [-0.549, 0.661, -14.149], [-5.335, 0.241, -13.287], [-2.371, 2.542, -13.118], [-5.104, 2.983, -12.746], [-2.741, -0.197, -12.668], [-7.832, 0.906, -12.251], [0.012, 3.696, -12.147], [-9.616, -1.854, -12.121], [-8.05, 2.692, -10.822], [-9.581, -0.061, -10.805], [-11.074, 2.686, -10.741], [-6.464, 0.052, -10.716], [-4.818, 2.823, -10.712], [-1.513, 2.823, -10.708], [-3.146, 0.03, -10.671], [-3.187, 1.901, -10.158], [-4.8, -0.847, -10.134], [-7.936, -0.988, -10.047], [-6.359, 1.879, -10.055], [-0.046, 1.768, -10.015], [-1.6, 4.635, -9.995], [-9.54, 1.765, -9.95], [-3.186, 1.868, -8.146], [-4.791, -0.892, -8.134], [-7.98, -0.949, -8.102], [-6.384, 1.855, -8.1], [-11.159, -0.946, -8.082], [-1.586, 4.611, -8.061], [-9.557, 1.806, -8.041], [-4.773, 2.79, -7.499], [-3.205, 0.031, -7.492], [-6.374, 0.005, -7.482], [-1.609, 2.758, -7.465], [-9.564, -0.038, -7.435], [-7.959, 2.748, -7.43], [-11.159, 2.744, -7.423], [-9.565, -0.011, -5.495], [-6.381, 0.002, -5.52], [-7.97, 2.759, -5.491], [-3.192, 0.007, -5.523], [-4.781, 2.768, -5.527], [0.003, -0.005, -5.486], [-1.594, 2.759, -5.509], [-0.006, 1.839, -4.861], [-7.964, -0.921, -4.863], [-9.563, 1.834, -4.861], [-4.782, -0.918, -4.879], [-6.366, 1.841, -4.873], [-1.605, 4.602, -4.873], [-3.194, 1.843, -4.875], [0.0, 1.841, -2.917], [-7.971, -0.92, -2.917], [-9.565, 1.841, -2.917], [-4.783, -0.92, -2.917], [-6.377, 1.841, -2.917], [-1.594, 4.602, -2.917], [-3.188, 1.841, -2.917], [-9.565, 0.0, -2.277], [-6.377, 0.0, -2.277], [-7.971, 2.761, -2.277], [-3.188, 0.0, -2.277], [-4.783, 2.761, -2.277], [0.0, 0.0, -2.277], [-1.594, 2.761, -2.277], [-9.565, 0.0, -0.32], [-6.377, 0.0, -0.32], [-7.971, 2.761, -0.32], [-3.188, 0.0, -0.32], [-4.783, 2.761, -0.32], [0.0, 0.0, -0.32], [-1.594, 2.761, -0.32], [0.0, 1.841, 0.32], [-7.971, -0.92, 0.32], [-9.565, 1.841, 0.32], [-4.783, -0.92, 0.32], [-6.377, 1.841, 0.32], [-1.594, 4.602, 0.32], [-3.188, 1.841, 0.32], [0.0, 1.841, 2.277], [-7.971, -0.92, 2.277], [-9.565, 1.841, 2.277], [-4.783, -0.92, 2.277], [-6.377, 1.841, 2.277], [-1.594, 4.602, 2.277], [-3.188, 1.841, 2.277], [-9.565, 0.0, 2.917], [-6.377, 0.0, 2.917], [-7.971, 2.761, 2.917], [-3.188, 0.0, 2.917], [-4.783, 2.761, 2.917], [0.0, 0.0, 2.917], [-1.594, 2.761, 2.917], [-9.575, -0.01, 4.866], [-6.376, -0.012, 4.861], [-7.979, 2.753, 4.862], [-3.183, -0.013, 4.858], [-4.776, 2.75, 4.861], [-0.004, -0.003, 4.876], [-1.587, 2.749, 4.875], [0.003, 1.832, 5.546], [-7.979, -0.926, 5.499], [-9.573, 1.827, 5.511], [-4.774, -0.93, 5.498], [-6.378, 1.834, 5.492], [-1.596, 4.59, 5.517], [-3.182, 1.822, 5.505], [-3.186, -0.026, 8.124], [-7.978, -0.925, 7.439], [-1.605, 4.579, 7.468], [-3.184, 1.799, 7.449], [-6.381, 1.833, 7.428], [-1.623, 2.742, 8.131], [-9.539, -0.003, 8.15], [-9.575, 1.816, 7.457], [-4.766, -0.938, 7.44], [0.008, 1.825, 7.522], [-7.979, 2.751, 8.074], [-4.777, 2.734, 8.073], [-6.368, -0.01, 8.053], [-0.009, 5.478, 8.131], [-8.031, 2.787, 9.987], [-4.739, 2.738, 9.987], [-4.828, -1.0, 10.568], [-6.337, -0.05, 9.972], [-9.552, 1.888, 10.687], [-0.034, 5.405, 10.072], [-11.152, -0.939, 10.57], [-7.872, -0.957, 10.587], [-6.385, 1.838, 10.693], [-3.235, 1.829, 10.715], [-9.45, 0.036, 10.164], [-3.194, -0.034, 10.139], [-1.59, 4.522, 10.743], [-1.685, 2.737, 10.066], [-9.51, 0.14, 13.184], [-3.798, -0.654, 13.384], [-1.315, 1.127, 13.448], [-6.39, 3.927, 12.932], [-6.747, 1.096, 13.304], [-3.943, 2.079, 13.231], [-1.078, 3.902, 13.248], [-8.844, -2.685, 13.123], [-10.859, -0.534, 15.476], [-2.556, 0.142, 15.77], [-5.13, -1.802, 15.631], [-2.472, 2.92, 15.616], [-8.31, 1.536, 15.608], [-7.923, -1.212, 15.465], [-5.3, 0.958, 15.623], [-10.955, -3.293, 15.567], [-3.873, 1.875, 17.879], [-1.163, 4.021, 17.908], [-6.746, -0.169, 17.784], [-9.418, -2.192, 17.72], [-3.953, -0.887, 17.947], [-1.064, 1.259, 17.862], [-6.688, 2.598, 17.797], [-9.515, 0.527, 17.81], [-2.533, 0.159, 20.181], [-10.848, -0.408, 20.04], [-5.373, -2.012, 20.094], [-8.046, 1.529, 20.011], [-2.546, 2.918, 20.132], [-10.793, -3.161, 20.027], [-5.348, 0.754, 20.1], [-8.104, -1.236, 20.228]]}}, {"contact_face": "(111)", "contact_strains_percent": [5.3, 5.3], "area_angstrom2": 61.6, "formula": "Au19Ga63Mg22N63", "electron_barrier_eV": 1.14, "hole_barrier_eV": 2.02, "interface_energy_J_per_m2": 1.26, "rough_electron_barrier_at_the_opposite_face_eV": 0.42, "k_mesh": [4, 4, 1], "largest_force_eV_per_angstrom": 0.087, "relaxation_settled": true, "thickest_mixed_layer_angstrom": 2.8, "contact_atoms": 41, "contact_atoms_over_3.6_angstrom_from_the_semiconductors": 23, "structure_from_the_learned_potential": {"lattice_angstrom": [[-1.594, 8.284, 0.0], [-6.377, -5.523, 0.0], [2.57, -0.887, 36.201]], "species": ["Au", "Au", "Mg", "Mg", "Au", "Au", "Au", "Au", "Au", "Mg", "Mg", "Mg", "Mg", "Mg", "N", "N", "N", "N", "N", "N", "N", "Ga", "Ga", "Ga", "Ga", "Ga", "Ga", "Ga", "N", "N", "N", "N", "N", "N", "N", "Ga", "Ga", "Ga", "Ga", "Ga", "Ga", "Ga", "N", "N", "N", "N", "N", "N", "N", "Ga", "Ga", "Ga", "Ga", "Ga", "Ga", "Ga", "N", "N", "N", "N", "N", "N", "N", "Ga", "Ga", "Ga", "Ga", "Ga", "Ga", "Ga", "N", "N", "N", "N", "N", "N", "N", "Ga", "Ga", "Ga", "Ga", "Ga", "Ga", "Ga", "N", "N", "N", "N", "N", "N", "N", "Ga", "Ga", "Ga", "Ga", "Ga", "Ga", "Ga", "N", "N", "N", "N", "N", "N", "N", "Ga", "Ga", "Ga", "Ga", "Ga", "Ga", "Ga", "Ga", "Ga", "N", "N", "Ga", "N", "N", "N", "N", "Ga", "Ga", "N", "Ga", "Ga", "Ga", "N", "N", "Ga", "N", "N", "Ga", "Ga", "N", "Mg", "N", "Ga", "N", "Ga", "Mg", "Mg", "Ga", "Au", "Au", "Au", "Mg", "Mg", "Mg", "Au", "Au", "Au", "Mg", "Mg", "Mg", "Au", "Au", "Au", "Mg", "Mg", "Mg", "Au", "Au", "Au", "Mg", "Mg", "Mg"], "cartesian_positions_angstrom": [[-4.917, -2.129, -15.554], [-1.92, 6.859, -15.075], [-5.555, 0.504, -14.916], [-3.871, 4.894, -14.727], [-0.403, 1.382, -14.491], [-3.204, 2.031, -14.273], [-5.827, 3.034, -13.866], [-1.13, 4.138, -13.971], [-3.032, -0.812, -13.812], [-4.965, -2.693, -12.811], [-1.592, 6.441, -12.251], [-1.572, 0.953, -12.115], [-4.706, 0.955, -12.068], [-3.182, 3.651, -12.047], [-0.1, -0.046, -10.822], [-3.101, 5.451, -10.82], [-6.345, 0.114, -10.829], [-4.799, -2.756, -10.753], [-1.64, 2.709, -10.747], [-3.196, 0.071, -10.74], [-4.706, 2.742, -10.737], [-1.483, 4.577, -10.056], [-6.36, -3.687, -10.074], [-1.662, -0.993, -10.055], [-4.802, 4.625, -10.092], [-4.784, -0.934, -10.079], [-6.399, 1.944, -10.056], [-3.174, 1.841, -9.868], [-1.562, 4.597, -8.121], [-6.375, -3.691, -8.129], [-1.61, -0.94, -8.119], [-4.776, 4.609, -8.14], [-4.786, -0.915, -8.132], [-6.382, 1.868, -8.121], [-3.184, 1.842, -7.988], [-3.176, 5.506, -7.47], [-6.364, 0.02, -7.466], [-0.018, -0.002, -7.465], [-4.78, -2.76, -7.474], [-4.798, 2.786, -7.436], [-1.564, 2.768, -7.43], [-3.194, -0.025, -7.431], [-4.781, -2.761, -5.527], [-6.372, 0.007, -5.522], [-3.189, -0.009, -5.498], [-4.788, 2.769, -5.501], [-0.006, -0.001, -5.521], [-1.583, 2.765, -5.498], [-3.183, 5.516, -5.524], [-6.37, -3.684, -4.861], [-1.588, 4.607, -4.862], [-4.786, -0.923, -4.862], [-6.38, 1.844, -4.862], [-1.592, -0.927, -4.862], [-3.187, 1.842, -4.866], [-4.781, 4.609, -4.862], [-6.377, -3.682, -2.917], [-1.594, 4.602, -2.917], [-4.783, -0.92, -2.917], [-6.377, 1.841, -2.917], [-1.594, -0.92, -2.917], [-3.188, 1.841, -2.917], [-4.783, 4.602, -2.917], [-4.783, -2.761, -2.277], [-6.377, 0.0, -2.277], [-3.188, 0.0, -2.277], [-4.783, 2.761, -2.277], [0.0, 0.0, -2.277], [-1.594, 2.761, -2.277], [-3.188, 5.522, -2.277], [-4.783, -2.761, -0.32], [-6.377, 0.0, -0.32], [-3.188, 0.0, -0.32], [-4.783, 2.761, -0.32], [0.0, 0.0, -0.32], [-1.594, 2.761, -0.32], [-3.188, 5.522, -0.32], [-6.377, -3.682, 0.32], [-1.594, 4.602, 0.32], [-4.783, -0.92, 0.32], [-6.377, 1.841, 0.32], [-1.594, -0.92, 0.32], [-3.188, 1.841, 0.32], [-4.783, 4.602, 0.32], [-6.377, -3.682, 2.277], [-1.594, 4.602, 2.277], [-4.783, -0.92, 2.277], [-6.377, 1.841, 2.277], [-1.594, -0.92, 2.277], [-3.188, 1.841, 2.277], [-4.783, 4.602, 2.277], [-4.783, -2.761, 2.917], [-6.377, 0.0, 2.917], [-3.188, 0.0, 2.917], [-4.783, 2.761, 2.917], [0.0, 0.0, 2.917], [-1.594, 2.761, 2.917], [-3.188, 5.522, 2.917], [-4.786, -2.765, 4.88], [-6.388, -0.001, 4.873], [-3.189, -0.003, 4.878], [-4.787, 2.764, 4.877], [-0.004, 0.001, 4.878], [-1.587, 2.77, 4.877], [-3.186, 5.514, 4.875], [-6.38, -3.682, 5.517], [-1.597, 4.603, 5.526], [-4.795, -0.92, 5.49], [-6.382, 1.837, 5.499], [-1.59, -0.933, 5.496], [-3.181, 1.849, 5.481], [-4.781, 4.607, 5.506], [-3.189, 0.003, 7.992], [-6.376, 0.009, 8.122], [-3.171, 1.852, 7.434], [-6.384, 1.834, 7.46], [-3.198, 5.513, 8.141], [-1.592, -0.947, 7.46], [-6.385, -3.683, 7.488], [-4.782, 4.604, 7.476], [-4.804, -0.915, 7.449], [-4.777, 2.747, 8.034], [-4.788, -2.749, 8.092], [-1.597, 4.611, 7.508], [-1.602, 8.274, 8.098], [-1.597, 2.768, 8.136], [-4.693, -0.914, 10.653], [-4.785, 2.71, 9.991], [-4.736, -2.703, 10.036], [-1.577, 4.583, 10.795], [-1.621, 8.207, 10.038], [-1.657, 2.8, 10.096], [-4.89, 4.508, 10.65], [-6.409, 1.91, 10.693], [-6.346, 0.011, 10.153], [-6.354, -3.689, 10.751], [-3.228, 5.497, 10.207], [-3.185, 1.811, 10.618], [-3.176, 0.019, 9.927], [-1.624, -0.879, 10.656], [-5.448, 0.692, 13.072], [-3.723, 5.484, 12.875], [-8.756, 4.476, 13.45], [-5.969, 3.46, 13.009], [-7.582, -1.063, 13.367], [-2.799, -0.074, 12.95], [-3.408, 2.565, 14.061], [-4.941, -2.177, 13.989], [-8.119, 1.726, 14.089], [-5.927, 0.172, 15.598], [-4.339, 4.83, 15.361], [-7.439, -4.376, 15.913], [-6.294, 3.108, 16.092], [-7.98, -1.517, 16.177], [-3.179, -0.555, 15.858], [-3.718, 2.22, 16.88], [-5.159, -2.416, 16.884], [-8.347, 1.29, 16.969], [-7.221, -3.669, 18.554], [-4.08, 5.323, 17.972], [-5.695, 0.755, 18.23], [-6.222, 3.612, 18.837], [-7.825, -0.972, 18.89], [-2.846, -0.028, 18.621], [-3.689, 2.58, 19.701], [-4.971, -1.884, 19.576], [-8.212, 1.739, 19.778]]}, "structure_relaxed_in_r2scan": {"lattice_angstrom": [[-1.594, 8.284, 0.0], [-6.377, -5.523, 0.0], [2.499, -0.871, 36.231]], "species": ["Au", "Au", "Mg", "Mg", "Au", "Au", "Au", "Au", "Au", "Mg", "Mg", "Mg", "Mg", "Mg", "N", "N", "N", "N", "N", "N", "N", "Ga", "Ga", "Ga", "Ga", "Ga", "Ga", "Ga", "N", "N", "N", "N", "N", "N", "N", "Ga", "Ga", "Ga", "Ga", "Ga", "Ga", "Ga", "N", "N", "N", "N", "N", "N", "N", "Ga", "Ga", "Ga", "Ga", "Ga", "Ga", "Ga", "N", "N", "N", "N", "N", "N", "N", "Ga", "Ga", "Ga", "Ga", "Ga", "Ga", "Ga", "N", "N", "N", "N", "N", "N", "N", "Ga", "Ga", "Ga", "Ga", "Ga", "Ga", "Ga", "N", "N", "N", "N", "N", "N", "N", "Ga", "Ga", "Ga", "Ga", "Ga", "Ga", "Ga", "N", "N", "N", "N", "N", "N", "N", "Ga", "Ga", "Ga", "Ga", "Ga", "Ga", "Ga", "Ga", "Ga", "N", "N", "Ga", "N", "N", "N", "N", "Ga", "Ga", "N", "Ga", "Ga", "Ga", "N", "N", "Ga", "N", "N", "Ga", "Ga", "N", "Mg", "N", "Ga", "N", "Ga", "Mg", "Mg", "Ga", "Au", "Au", "Au", "Mg", "Mg", "Mg", "Au", "Au", "Au", "Mg", "Mg", "Mg", "Au", "Au", "Au", "Mg", "Mg", "Mg", "Au", "Au", "Au", "Mg", "Mg", "Mg"], "cartesian_positions_angstrom": [[-4.94, -2.103, -15.598], [-1.964, 6.873, -15.018], [-5.546, 0.522, -14.961], [-3.872, 4.878, -14.738], [-0.435, 1.448, -14.552], [-3.25, 2.057, -14.274], [-5.903, 3.033, -13.856], [-1.134, 4.179, -13.998], [-3.035, -0.812, -13.83], [-4.984, -2.646, -12.837], [-1.611, 6.408, -12.256], [-1.562, 0.927, -12.159], [-4.708, 0.935, -12.091], [-3.162, 3.649, -12.055], [-0.104, -0.05, -10.811], [-3.099, 5.448, -10.79], [-6.347, 0.111, -10.806], [-4.801, -2.754, -10.756], [-1.641, 2.708, -10.735], [-3.197, 0.071, -10.71], [-4.704, 2.739, -10.723], [-1.485, 4.574, -10.05], [-6.364, -3.691, -10.089], [-1.664, -0.992, -10.056], [-4.804, 4.624, -10.106], [-4.786, -0.934, -10.082], [-6.398, 1.939, -10.064], [-3.174, 1.838, -9.874], [-1.562, 4.594, -8.106], [-6.376, -3.693, -8.126], [-1.611, -0.942, -8.106], [-4.78, 4.608, -8.135], [-4.788, -0.918, -8.121], [-6.384, 1.867, -8.113], [-3.185, 1.842, -7.981], [-3.18, 5.503, -7.475], [-6.365, 0.019, -7.468], [-0.018, -0.004, -7.469], [-4.782, -2.763, -7.478], [-4.798, 2.784, -7.442], [-1.565, 2.764, -7.433], [-3.196, -0.024, -7.435], [-4.782, -2.762, -5.523], [-6.373, 0.008, -5.517], [-3.19, -0.01, -5.495], [-4.789, 2.768, -5.499], [-0.006, -0.002, -5.518], [-1.583, 2.763, -5.494], [-3.184, 5.515, -5.521], [-6.371, -3.686, -4.864], [-1.589, 4.606, -4.865], [-4.787, -0.924, -4.865], [-6.381, 1.844, -4.865], [-1.594, -0.928, -4.866], [-3.188, 1.841, -4.869], [-4.782, 4.608, -4.865], [-6.377, -3.682, -2.917], [-1.594, 4.602, -2.917], [-4.783, -0.92, -2.917], [-6.377, 1.841, -2.917], [-1.594, -0.92, -2.917], [-3.188, 1.841, -2.917], [-4.783, 4.602, -2.917], [-4.783, -2.761, -2.277], [-6.377, 0.0, -2.277], [-3.188, 0.0, -2.277], [-4.783, 2.761, -2.277], [0.0, 0.0, -2.277], [-1.594, 2.761, -2.277], [-3.188, 5.522, -2.277], [-4.783, -2.761, -0.32], [-6.377, 0.0, -0.32], [-3.188, 0.0, -0.32], [-4.783, 2.761, -0.32], [0.0, 0.0, -0.32], [-1.594, 2.761, -0.32], [-3.188, 5.522, -0.32], [-6.377, -3.682, 0.32], [-1.594, 4.602, 0.32], [-4.783, -0.92, 0.32], [-6.377, 1.841, 0.32], [-1.594, -0.92, 0.32], [-3.188, 1.841, 0.32], [-4.783, 4.602, 0.32], [-6.377, -3.682, 2.277], [-1.594, 4.602, 2.277], [-4.783, -0.92, 2.277], [-6.377, 1.841, 2.277], [-1.594, -0.92, 2.277], [-3.188, 1.841, 2.277], [-4.783, 4.602, 2.277], [-4.783, -2.761, 2.917], [-6.377, 0.0, 2.917], [-3.188, 0.0, 2.917], [-4.783, 2.761, 2.917], [0.0, 0.0, 2.917], [-1.594, 2.761, 2.917], [-3.188, 5.522, 2.917], [-4.787, -2.766, 4.871], [-6.389, -0.001, 4.865], [-3.19, -0.005, 4.868], [-4.788, 2.764, 4.867], [-0.006, 0.002, 4.869], [-1.588, 2.77, 4.868], [-3.188, 5.514, 4.867], [-6.384, -3.682, 5.524], [-1.599, 4.604, 5.532], [-4.798, -0.922, 5.495], [-6.385, 1.837, 5.502], [-1.592, -0.935, 5.504], [-3.183, 1.848, 5.484], [-4.783, 4.607, 5.513], [-3.194, 0.003, 8.003], [-6.379, 0.009, 8.131], [-3.18, 1.851, 7.421], [-6.389, 1.834, 7.45], [-3.202, 5.512, 8.161], [-1.596, -0.95, 7.456], [-6.393, -3.684, 7.482], [-4.785, 4.606, 7.472], [-4.808, -0.917, 7.441], [-4.785, 2.745, 8.045], [-4.795, -2.751, 8.105], [-1.603, 4.612, 7.501], [-1.606, 8.271, 8.111], [-1.61, 2.768, 8.146], [-4.696, -0.926, 10.672], [-4.797, 2.707, 9.981], [-4.756, -2.719, 10.038], [-1.566, 4.582, 10.809], [-1.622, 8.208, 10.043], [-1.676, 2.802, 10.091], [-4.904, 4.499, 10.669], [-6.412, 1.894, 10.714], [-6.354, 0.001, 10.126], [-6.392, -3.688, 10.755], [-3.227, 5.498, 10.207], [-3.201, 1.809, 10.646], [-3.182, 0.019, 9.92], [-1.631, -0.871, 10.673], [-5.431, 0.67, 12.997], [-3.68, 5.502, 12.792], [-8.754, 4.469, 13.529], [-5.952, 3.457, 12.983], [-7.579, -1.116, 13.375], [-2.715, -0.01, 12.923], [-3.412, 2.558, 14.086], [-4.891, -2.168, 13.959], [-8.1, 1.687, 14.135], [-5.892, 0.2, 15.531], [-4.186, 4.955, 15.307], [-7.354, -4.403, 16.008], [-6.209, 3.168, 15.997], [-7.878, -1.579, 16.173], [-3.123, -0.508, 15.811], [-3.743, 2.317, 16.888], [-5.056, -2.394, 16.811], [-8.234, 1.244, 16.96], [-7.257, -3.671, 18.644], [-4.04, 5.335, 17.956], [-5.694, 0.761, 18.22], [-6.22, 3.593, 18.755], [-7.849, -0.999, 18.921], [-2.867, -0.046, 18.601], [-3.718, 2.608, 19.69], [-5.001, -1.886, 19.542], [-8.227, 1.729, 19.768]]}}], "notes_on_the_results": {"notes": ["in all of its cells the two crystals have mixed, so the interface isn't abrupt: the barrier there is that of the mixed layer found, and not of the contact's own crystal and face, and the interface energy includes the heat of that reaction, as far as this thin cell and short search let it go", "the search could add or remove atoms at the chemical potentials given, as if from a reservoir, and the interface energy includes what that gained; had the two crystals been their only source, with pure elements left over, the same cells would give 1.57 J/m², or less if those elements reacted in turn"]}, "run_times": ["structure search with the learned potential PET-MAD, 2 runs (167 to 173 atoms): 756 to 910 s each on 16 vCPUs (AMD EPYC).", "r²SCAN relaxation in our DFT code, 2 runs (167 to 173 atoms): 413 to 712 s each on 16 vCPUs (AMD EPYC).", "r²SCAN single point in our DFT code (173 atoms): 730 s on 16 vCPUs (AMD EPYC).", "r²SCAN single point in our DFT code (167 atoms): 265 s on 16 vCPUs (AMD EPYC)."]}